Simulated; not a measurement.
{"formula": "Rb3KAg2Sb2", "space_group": "Pm", "property": "relaxed structure and formation energy", "method": {"name": "r²SCAN+rVV10", "program": "dft"}, "notes": ["A learned potential took the relaxation's first steps, and DFT finished it. No distortion of lower symmetry was looked for, except any that an order of spins or orbitals brings, so the crystal may be unstable against one.", "The values with spin–orbit coupling rest on a further run, with no atom moved. All the others leave it out.", "The hull is built from a list of measured and predicted phases of these elements, in the same method. Most of those were relaxed by a learned potential and then loosely by DFT, which in a few left the potential's cell as it was.", "In our tests the cohesive energies of 22 transition metals missed by 0.4 eV per atom on average, and a compound carries its elements' errors in proportion.", "A label such as Rb1 counts that element's sites, in the structure's order.", "The formation energy is relative to bcc Rb, bcc K, fcc Ag and rhombohedral Sb.", "Our list of phases has no other structure of this formula, so none was compared.", "The gap in r²SCAN+rVV10 is typically 20 to 30% too narrow, by our tests."], "structure": {"cell": {"a": 6.672, "b": 6.372, "c": 6.99, "beta": 104.3}, "sites": [["Rb", "1a", 0, 0, 0], ["Rb", "1a", 0.3501, 0, 0.6661], ["Rb", "1b", 0.0669, 0.5, 0.3547], ["K", "1b", 0.7202, 0.5, 0.6869], ["Ag", "2c", 0.5327, 0.249, 0.1811], ["Sb", "1a", 0.7885, 0, 0.4436], ["Sb", "1b", 0.2852, 0.5, 0.9138]], "relaxed_in": "r²SCAN+rVV10", "before_relaxation": {"source": "a calculated one from the Open Quantum Materials Database", "space_group": "Pm", "cell": {"a": 6.868, "b": 6.561, "c": 6.97, "beta": 104.88}, "sites": [["Rb", "1a", 0, 0, 0], ["Rb", "1a", 0.3445, 0, 0.6605], ["Rb", "1b", 0.04, 0.5, 0.3526], ["K", "1b", 0.6965, 0.5, 0.6903], ["Ag", "2c", 0.5204, 0.2505, 0.1796], ["Sb", "1a", 0.7768, 0, 0.4388], ["Sb", "1b", 0.2692, 0.5, 0.9149]]}}, "values": {"formation_energy_eV_per_atom": -0.468, "energy_above_hull_meV_per_atom": 3, "cohesive_energy_eV_per_atom": 2.39, "band_gap_eV": 1.44, "gap_is_direct": false, "least_direct_gap_eV": 1.51, "density_g_per_cm3": 4.35, "volume_Å3_per_atom": 35.99, "magnetic_order": "none", "formation_energy_with_spin_orbit_eV_per_atom": -0.467, "band_gap_with_spin_orbit_eV": 1.42, "least_direct_gap_with_spin_orbit_eV": 1.48, "dimensions_of_bonding": 3, "is_polar": true, "nearest_neighbours_Å": {"Ag–Sb": 2.69, "K–Sb": 3.63, "Rb–Sb": 3.64, "Rb–K": 3.66, "Rb–Rb": 3.69}, "neighbours": {"Rb1": "4 Rb (1 at 3.69, 2 at 3.99 and 1 at 4.39 Å), 4 Sb (1 at 3.71, 1 at 3.80 and 2 at 3.83 Å), 4 Ag (2 at 3.81 and 2 at 3.97 Å) and 2 K at 4.05 Å", "Rb2": "4 Sb (1 at 3.64, 1 at 3.68 and 2 at 3.70 Å), 4 Rb (1 at 3.69, 2 at 4.05 and 1 at 4.39 Å), 4 Ag (2 at 3.85 and 2 at 4.19 Å) and 2 K at 4.01 Å", "Rb3": "2 K at 3.66 and 4.40 Å, 4 Sb (1 at 3.72 and 3 at 3.82 Å), 4 Ag (2 at 3.82 and 2 at 3.94 Å) and 4 Rb (2 at 3.99 and 2 at 4.05 Å)", "K": "4 Sb (1 at 3.63, 2 at 3.69 and 1 at 3.71 Å), 6 Rb at 3.66 to 4.40 Å and 4 Ag (2 at 3.80 and 2 at 4.26 Å)", "Ag": "2 Sb at 2.69 Å (178° apart), 2 Ag at 3.17 and 3.20 Å, 2 K at 3.80 and 4.26 Å and 6 Rb at 3.81 to 4.19 Å", "Sb1 and Sb2": "2 Ag at 2.69 Å (72 to 73° apart), 6 Rb at 3.64 to 3.83 Å and 2 K at 3.63 to 3.71 Å"}, "lowest_mixture_of_other_formulas": [{"formula": "Rb2AgSb", "space_group": "Cmcm", "share_of_atoms": 0.5, "formation_energy_eV_per_atom": -0.466, "structure_is_by_analogy": true}, {"formula": "RbKAgSb", "space_group": "P2_1/m", "share_of_atoms": 0.5, "formation_energy_eV_per_atom": -0.475, "structure_is_from": "OQMD"}], "energy_above_that_mixture_meV_per_atom": 3}, "notes_on_the_results": {"notes": ["No moments survive from a start with parallel spins.", "The band gap is indirect, from the zone-boundary point k = (0.5, 0, −0.5) to Γ. The least direct gap lies at Γ. Here k is in the reciprocal axes of the conventional cell."], "on_the_method": {"known_error": "On compounds with a large volume per atom in our tests, it missed measured formation enthalpies by 0.06 eV per atom and volumes by 1.7% on average. Its competing phases and elements may have used any of our builds. Put on one zero, their energies agreed within 0.13 meV per atom in nine of ten, but about one magnetic run in fifty ended in another state."}}, "run_times": {"relaxation_and_ground_state": ["The learned potential PET-MAD, first guess at the structure, which DFT may not use (8 atoms): 14 s on 4 vCPUs (AMD EPYC).", "r²SCAN+rVV10 single point, 2 runs (8 atoms): 19 s (3×3×3 k-mesh) and 22 s (36 k-points, spin-polarised) on 4 vCPUs (Intel Xeon).", "r²SCAN+rVV10 relaxation (8 atoms, 36 k-points, 6 steps): 60 s on 4 vCPUs (Intel Xeon).", "r²SCAN+rVV10 relaxation (8 atoms, 150 k-points, 2 steps): 9 s on 16 vCPUs (AMD EPYC).", "r²SCAN+rVV10 single point with band energies (8 atoms, 36 k-points, bands at 85 k-points): 7 s on 16 vCPUs (AMD EPYC).", "r²SCAN+rVV10 single point with band energies (8 atoms, 36 k-points, bands at 10 k-points): 32 s on 4 vCPUs (Intel Xeon).", "r²SCAN+rVV10+SOC single point with band energies (8 atoms, 3×3×3 k-mesh, bands at 13 k-points): 11 s on 16 vCPUs (AMD EPYC).", "Together these used 17 vCPU-minutes."]}}